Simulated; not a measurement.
{"formula": "IrP3O9", "space_group": "P-1", "property": "point defect", "of": {"defect": "interstitial Cu"}, "method": {"name": "r²SCAN supercell at one k-point, searched from several starting structures in PBEsol, corrected for its size, and set against HSE06's band edges", "program": "VASP 6.6.1, with our DFT code for the band edges and the permittivity, and pydefect 0.10.1 for the correction", "known_error": "This sort of defect wasn't checked systematically, but donors' levels deeper than 0.1 eV were 0.4 eV from measured ones on average, and anion vacancies' 0.6 eV; formation energies were 0.5 eV off for Schottky and Frenkel pairs, nearly all in halides, and a like calculation of neutral oxygen vacancies was 0.8 eV off."}, "notes": ["Charges from +3 to −3 were calculated, in a supercell of 104 atoms whose images lie 11.7 Å apart. There, at one mean-value k-point, away from Γ, VASP relaxed 14 defect structures with PBEsol, and then, with r²SCAN, the best at each charge that the defect held. A relaxation stops, often at its first step in the second functional, once it is predicted to gain under 4 meV more in the first or 8 meV in the second, and that gain is counted. One that runs out of steps may have up to 50 meV left. The size correction (after Kumagai and Oba) uses a static permittivity of 4.5 to 4.6 by axis.", "The band edges are HSE06's, by our DFT code, 4.2 eV apart. Aligned by the mean electrostatic potential, HSE06's valence-band top lies 0.95 eV below r²SCAN's, and its conduction-band bottom 0.57 eV above r²SCAN's, whose gap is 2.71 eV with the supercell's settings. These values leave out spin–orbit coupling, which narrows the ground state's gap by 0.15 eV. Unless it is said below, a deep level stays put while those edges move, so its depth changes by that edge's shift.", "Each charge's spin was chosen at a k-point that splits degenerate levels, and in PBEsol unless another came close there, so a higher one may be the true one. Only its likeliest places were calculated, so a lower one may have been missed. Only the nearest neighbours are listed, so longer bonds may be left out.", "The remaining notes are on the crystal's structure and ground state.", "In our tests on compounds of Rh, Ir, Pd, Pt or Au with oxygen or a halogen, the gap in r²SCAN was typically 30 to 50% narrower than HSE06's, which may itself be too wide.", "With spin–orbit coupling a gap in r²SCAN is usually too narrow, so it needn't be nearer the real one than the gap without."], "caution": "Some of these results are doubtful; see the notes after them.", "structure": {"cell": {"a": 5.012, "b": 7.053, "c": 10.382, "alpha": 98.48, "beta": 92.13, "gamma": 92.15}, "sites": [["Ir", "1a", 0, 0, 0], ["Ir", "1g", 0, 0.5, 0.5], ["P", "2i", 0.2363, 0.3076, 0.2303], ["P", "2i", 0.4767, 0.0478, 0.8202], ["P", "2i", 0.4997, 0.3349, 0.6411], ["O", "2i", 0.0858, 0.2925, 0.3505], ["O", "2i", 0.0904, 0.2688, 0.1003], ["O", "2i", 0.1873, 0.0789, 0.8429], ["O", "2i", 0.2042, 0.3538, 0.6254], ["O", "2i", 0.3297, 0.8779, 0.0689], ["O", "2i", 0.3385, 0.6613, 0.4769], ["O", "2i", 0.3807, 0.5133, 0.2387], ["O", "2i", 0.452, 0.8608, 0.3062], ["O", "2i", 0.485, 0.1721, 0.2305]], "relaxed_in": "r²SCAN", "starting_structure": "a calculated one from the Materials Project"}, "values": {"stable_charges": null, "transition_levels": null, "formation_energy_with_fermi_level_at_valence_band_top_eV": null, "formation_energy_with_fermi_level_in_mid_gap_eV": null}, "ground_state": {"method": "r²SCAN", "program": "our DFT code", "energy_above_hull_meV_per_atom": 0, "magnetic_order": "none"}, "notes_on_the_results": {"notes": ["The defect's levels aren't settled, since at a charge of 0 and −3 a run didn't finish or didn't settle.", "The study goes on without counting those runs of the defect, so none of the numbers below is settled. As the Fermi level rises through the gap, the defect's charge goes from +1 to 0, then −1, then −2, then −3. (+1/0) lies 1.99 eV above the valence-band top and 2.25 eV below the conduction-band bottom: its electron traps itself on a single Ir (one with 6 O neighbours). That comes from the closed shell's own orbital, counted from the band edge, which avoids the self-interaction that spreads such a carrier. This level moves with that edge, so HSE06's shift is no part of its depth. (0/−1) isn't settled: it comes out 3.58 eV above the valence-band top and 0.65 eV below the conduction-band bottom, but would move towards the trapped electron's level by as much as that one is too deep. The crossing (+1/−1) doesn't depend on that, and lies 2.78 eV above the valence-band top. (−1/−2) lies 3.64 eV above the valence-band top and 0.60 eV below the conduction-band bottom. (−2/−3) lies 3.64 eV above the valence-band top and 0.59 eV below the conduction-band bottom. A missing state could only deepen the donor level.", "At a charge of +1, it has 2 O at 1.93 Å. At a charge of −1, it has 1 O at 1.97 Å and 1 P at 2.11 Å, and one P atom has moved 1.0 Å towards it. At a charge of −2, with one unpaired electron and 85% of the atoms' spin on one Ir, it has 1 O at 1.94 Å and 1 P at 2.10 Å, and one P atom has moved 1.0 Å towards it. At a charge of −3, it has 1 O at 1.95 Å and 2 P at 2.11 to 2.15 Å, and one P atom has moved 1.1 Å towards it. At a charge of 0 the defect has the trapped electron. 72% of its orbital is on one Ir, with 17% in all on two O nearby. The Ir's 6 bonds to O, of 2.05 to 2.12 Å, lengthen by between 0.02 and 0.31 Å.", "Formation energy, not settled: 2.82 eV with the Fermi level in mid-gap (0.83 eV at the valence-band top and 0.97 eV at the conduction-band bottom), under the conditions of growth that favour the defect most, with a chemical potential, counted from the element at 0 K, of −0.93 eV for Cu, in equilibrium with elemental Ir and solid CuP₂O₆ from the Materials Project.", "At a charge of 0 the defect can capture a hole from the valence-band top, which frees 1.99 eV. Its luminescence isn't settled, since its levels aren't, so these numbers are only for information. The atoms then move, by 3.8 amu^½ Å in mass-weighted distance, and give 1.13 eV to phonons, so the emission peaks at 0.86 eV. Of that relaxation, 0.20 eV is the correction for the cell's size, mostly for the ions' polarisation beyond it. The motion and its forces are only those within the cell. By the forces that set off that motion, the phonons' mean energy is 71 meV, and so the Huang–Rhys factor is 16. That makes the band 0.67 eV wide at half its height in the cold, and 0.71 eV at 300 K. The two states' parabolas cross 0.16 eV up, which is the classical barrier to capture without light. Any error in HSE06's gap passes into these energies.", "At a charge of −3 at least one starting structure didn't settle, or rearranged the whole cell, and is left out. Where Cu has a partly filled d or f shell, its levels are less sure, since r²SCAN misplaces such a shell."]}, "run_times": {"this_property": ["Our DFT code, r²SCAN single point (26 atoms, 30 k-points): 19 s on 4 vCPUs (AMD EPYC).", "Our DFT code, HSE06 single point with band energies (26 atoms, 30 k-points, bands at 6 k-points): 3.2 min on 16 vCPUs (AMD EPYC).", "Our DFT code, r²SCAN single point with band energies (26 atoms, 64 k-points, bands at 4 k-points): 11 s on 16 vCPUs (AMD EPYC).", "Our DFT code, r²SCAN DFPT Γ-point phonons, permittivity and Born charges with their ground state (26 atoms, 48 k-points, further k-points of its own for the field's response): 98 s on 16 vCPUs (AMD EPYC).", "pydefect, finite-size charge corrections, 21 runs: 2 to 4 s each on 4 vCPUs, summing to 52 s.", "Its runs, timed or not, include those on the perfect crystal, and any on an element, but not those behind its hull of competing phases."]}}